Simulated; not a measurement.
{"formula": "Ca3Cu2V3O12", "space_group": "Fddd", "property": "magnetic ground state among collinear orders", "method": {"name": "r²SCAN+U (U = 1 eV on V)", "program": "dft", "known_error": "On oxides and halides with a U in our tests, it told rightly whether a magnet has a net moment or is an antiferromagnet in 158 of 184, missed measured ordered moments by 0.3 μB on average, and gave an order to 10 of 11 that really have none. Its competing phases and elements may have used any of our builds. Put on one zero, their energies agreed within 0.13 meV per atom in nine of ten, but about one magnetic run in fifty ended in another state."}, "notes": ["The moments are spins alone, and a site's is that within a sphere whose radius is about 0.4 of its atom's shortest bond.", "A label such as Cu1 counts that element's sites, in the structure's order.", "r²SCAN binds monovalent Cu in oxides too weakly against divalent Cu and the metal, by about 0.1 eV for each Cu atom in our test against measurement. So it makes Cu₂O unstable against CuO and Cu, though the real one is stable."], "caution": "Some of these results are doubtful; see the notes after them.", "values": {"magnetic_order": "ferromagnetic", "kind_of_order_is_decided_in_this_method": false, "net_moment_μB_per_formula_unit": 1.0, "magnetisation_T": 0.049, "site_moments_μB": {"Cu1": 0.42, "Cu2": 0.43, "V1": -0.04, "V2": -0.03, "O4": 0.04, "O6": 0.03}, "spin_polarisation_at_fermi_level_percent": -100, "whole_band_gap_of_the_insulating_spin_eV": 2.11, "list_of_orders_from_another_structure_or_filling": [{"order": "parallel spins", "energy_meV_per_magnetic_atom": 0}, {"order": "spins opposed in 1/4 of the Cu–Cu pairs at 5.37 Å and 1/3 at 6.20 Å", "energy_meV_per_magnetic_atom": 6.2}, {"order": "spins opposed in half of the Cu–Cu pairs at 5.37 Å and 2/3 at 6.20 Å", "energy_meV_per_magnetic_atom": 12.3}, {"order": "spins opposed in 5/8 of the Cu–Cu pairs at 5.37 Å and half at 6.20 Å", "energy_meV_per_magnetic_atom": 14.5}, {"order": "spins opposed in all of the Cu–Cu pairs at 5.37 Å and none at 6.20 Å", "energy_meV_per_magnetic_atom": 47}]}, "structure": {"origin_choice": 2, "cell": {"a": 12.437, "b": 17.416, "c": 17.641}, "sites": [["Ca", "8a", 0.125, 0.125, 0.125], ["Ca", "8b", 0.125, 0.125, 0.625], ["Ca", "32h", 0.0031, 0.0612, 0.3142], ["Cu", "16c", 0, 0, 0], ["Cu", "16d", 0.5, 0.5, 0.5], ["V", "16e", 0.3737, 0.125, 0.125], ["V", "32h", 0.0047, 0.3151, 0.0596], ["O", "32h", 0.0366, 0.3554, 0.3013], ["O", "32h", 0.039, 0.3011, 0.8534], ["O", "32h", 0.0537, 0.0615, 0.8975], ["O", "32h", 0.0576, 0.3426, 0.6916], ["O", "32h", 0.0855, 0.0488, 0.7385], ["O", "32h", 0.0986, 0.0075, 0.2059]], "relaxed_in": "r²SCAN+U (U = 1 eV on V)", "starting_structure": "a calculated one from the Materials Project"}, "ground_state": {"method": "r²SCAN+U", "program": "dft", "energy_above_hull_meV_per_atom": 10}, "notes_on_the_results": {"notes": ["By their coarse meshes of k-points, the list's energies can be several meV off.", "The runs in the list of orders had another structure, spin state or filling of the orbitals than the ground state, so their energies don't measure the coupling of its spins.", "The polarisation is averaged over about 0.1 eV, and is negative since it favours the minority spin.", "The crystal's relaxation began in space group Ia-3d with 80 atoms in the primitive cell, and didn't keep that symmetry.", "The magnetic order is undecided, since the lowest states are too close to rank with confidence. One of them has opposed spins and no net moment, and the values are for another.", "This is the lowest state found from 22 collinear starts. The list's distances and energies, per Cu, are from rougher runs with fewer k-points, on the structure to which parallel spins first relaxed. With the two compared states relaxed and with the full k-points, the best other state lies 1.9 meV per Cu higher. The best other state turns over less often than the simplest orders do, as with two layers up and two down, or unevenly, as with one spin in four. Against parallel spins, the lowest of the simplest lies at +47 meV per Cu in the rougher runs. The list leaves out further states, from +25 up.", "Parallel spins gain 36 meV per Cu on leaving the crystal's symmetry, under which the electrons share a degenerate level's orbitals equally. That comes from filling some of those orbitals rather than others, together with the distortion, and mostly from the filling if the atoms hardly move.", "The ground state's Fermi level lies about 0.3 eV below a gap of about 1.0 eV, with 4 holes between them for every 80 atoms. It is a half-metal, with its gap in the majority spin.", "The crystal comes out as a metal with its U, which suits insulators: a U favours moments, and an order of charges or orbitals that would open a gap can be missed."]}}